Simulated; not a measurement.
{"formula": "AcAu3Si", "space_group": "I4mm", "property": "Bader charges", "method": {"name": "r²SCAN, with Bader's analysis of the density", "program": "our DFT code", "known_error": "In our tests on over 100 crystals, our DFT code's and VASP's mean charges of an element differed by 0.01 e in the median, and by about 0.3 e at most, in perchlorates, where our DFT code's match a calculation with all the electrons."}, "notes": ["Sites are numbered by element in the order of the structure's list, and are given only where an element's atoms differ by 0.05 e or more.", "A Bader charge is not an oxidation state: in a salt it's usually smaller, and in an alloy it also counts how the atoms share the space.", "Our own script averages the atoms' charges, and gives any maximum of the density on a bond between two like atoms of a non-metal or metalloid to those atoms.", "Electrons between the atoms, as in an electride, count as an atom's unless the density has a maximum there.", "The values leave out spin–orbit coupling."], "values": {"mean_charges_e": {"Ac": 1.9, "Au": -0.86, "Si": 0.67}, "charges_of_unlike_sites_e": {"Au1": -0.92, "Au2": -0.83}, "mean_basin_volumes_Å3": {"Ac": 24.1, "Au": 24.0, "Si": 13.5}}, "structure": {"cell": {"a": 4.626, "c": 10.242}, "sites": [["Ac", "2a", 0, 0, 0], ["Au", "2a", 0, 0, 0.409], ["Au", "4b", 0, 0.5, 0.2397], ["Si", "2a", 0, 0, 0.6447]], "relaxed_in": "r²SCAN", "starting_structure": "a calculated one from the Alexandria database"}, "ground_state": {"method": "r²SCAN", "program": "our DFT code", "energy_above_hull_meV_per_atom": 0, "magnetic_order": "none"}, "run_times": {"this_property": ["Our DFT code, r²SCAN single point with Bader charges (5 atoms, 864 k-points): 51 s on 4 vCPUs (Intel Xeon)."]}}